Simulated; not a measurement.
{"formula": "SrSe2O5", "space_group": "P-1", "property": "electric field gradients and quadrupole couplings", "method": {"name": "r²SCAN", "program": "dft", "known_error": "In our tests on 74 crystals, 83 quadrupole couplings of various elements lay typically 10% from the measured ones, and within 25% four times in five, though small ones can be far off."}, "notes": ["The gradients are for atoms at rest. Vzz is the tensor's principal value of largest size. A coupling is the size of eQVzz/h, for the isotope's tabulated quadrupole moment Q (Stone, IAEA, INDC(NDS)-0833, 2021). A site's number counts its element's sites in the structure's order.", "The remaining notes are on the crystal's structure and ground state.", "The gap in r²SCAN is typically 20 to 30% too narrow, by our tests."], "caution": "Some of these results are doubtful; see the notes after them.", "structure": {"cell": {"a": 6.932, "b": 6.993, "c": 10.909, "alpha": 85.22, "beta": 81.45, "gamma": 79.67}, "sites": [["Sr", "2i", 0.1838, 0.1081, 0.2567], ["Sr", "2i", 0.3058, 0.142, 0.6079], ["Se", "2i", 0.0826, 0.6645, 0.1211], ["Se", "2i", 0.1987, 0.6607, 0.4589], ["Se", "2i", 0.3743, 0.2306, 0.9331], ["Se", "2i", 0.3822, 0.6654, 0.714], ["O", "2i", 0.0321, 0.2754, 0.4726], ["O", "2i", 0.038, 0.7887, 0.2513], ["O", "2i", 0.1629, 0.402, 0.877], ["O", "2i", 0.1852, 0.8385, 0.7339], ["O", "2i", 0.1973, 0.4472, 0.1645], ["O", "2i", 0.2598, 0.0683, 0.0199], ["O", "2i", 0.2928, 0.8673, 0.4459], ["O", "2i", 0.3163, 0.528, 0.5956], ["O", "2i", 0.4495, 0.212, 0.3691], ["O", "2i", 0.4696, 0.1297, 0.7991]], "relaxed_in": "r²SCAN", "starting_structure": "a calculated one from the Materials Project"}, "values": {"sites": {"Sr1": {"Vzz_1e21_V_per_m2": 2.11, "asymmetry": 0.46, "isotope": "87Sr", "quadrupole_coupling_size_MHz": 15.6, "highest_NQR_line_MHz": 2.55}, "Sr2": {"Vzz_1e21_V_per_m2": -4.72, "asymmetry": 0.67, "isotope": "87Sr", "quadrupole_coupling_size_MHz": 34.8, "highest_NQR_line_MHz": 5.59}, "Se1": {"Vzz_1e21_V_per_m2": -37.1, "asymmetry": 0.43}, "Se2": {"Vzz_1e21_V_per_m2": -39.5, "asymmetry": 0.61}, "Se3": {"Vzz_1e21_V_per_m2": -38.1, "asymmetry": 0.63}, "Se4": {"Vzz_1e21_V_per_m2": -38.5, "asymmetry": 0.45}, "O1": {"Vzz_1e21_V_per_m2": 13.9, "asymmetry": 0.21, "Vzz_axis": "towards a neighbouring Se", "isotope": "17O", "quadrupole_coupling_size_MHz": 8.59, "highest_NQR_line_MHz": 2.55}, "O2": {"Vzz_1e21_V_per_m2": 13.4, "asymmetry": 0.2, "Vzz_axis": "towards a neighbouring Se", "isotope": "17O", "quadrupole_coupling_size_MHz": 8.28, "highest_NQR_line_MHz": 2.47}, "O3": {"Vzz_1e21_V_per_m2": 14.5, "asymmetry": 0.77, "Vzz_axis": "at 25° to its shortest bond (to Se)", "isotope": "17O", "quadrupole_coupling_size_MHz": 8.95, "highest_NQR_line_MHz": 2.46}, "O4": {"Vzz_1e21_V_per_m2": 14.1, "asymmetry": 0.12, "Vzz_axis": "towards a neighbouring Se", "isotope": "17O", "quadrupole_coupling_size_MHz": 8.7, "highest_NQR_line_MHz": 2.6}, "O5": {"Vzz_1e21_V_per_m2": 13.9, "asymmetry": 0.28, "Vzz_axis": "towards a neighbouring Se", "isotope": "17O", "quadrupole_coupling_size_MHz": 8.58, "highest_NQR_line_MHz": 2.54}, "O6": {"Vzz_1e21_V_per_m2": 14.0, "asymmetry": 0.22, "Vzz_axis": "towards a neighbouring Se", "isotope": "17O", "quadrupole_coupling_size_MHz": 8.68, "highest_NQR_line_MHz": 2.58}, "O7": {"Vzz_1e21_V_per_m2": 14.0, "asymmetry": 0.21, "Vzz_axis": "towards a neighbouring Se", "isotope": "17O", "quadrupole_coupling_size_MHz": 8.68, "highest_NQR_line_MHz": 2.58}, "O8": {"Vzz_1e21_V_per_m2": 13.9, "asymmetry": 0.86, "Vzz_axis": "at 28° to its shortest bond (to Se)", "isotope": "17O", "quadrupole_coupling_size_MHz": 8.61, "highest_NQR_line_MHz": 2.33}, "O9": {"Vzz_1e21_V_per_m2": 13.8, "asymmetry": 0.26, "Vzz_axis": "towards a neighbouring Se", "isotope": "17O", "quadrupole_coupling_size_MHz": 8.54, "highest_NQR_line_MHz": 2.53}, "O10": {"Vzz_1e21_V_per_m2": 13.3, "asymmetry": 0.23, "Vzz_axis": "towards a neighbouring Se", "isotope": "17O", "quadrupole_coupling_size_MHz": 8.26, "highest_NQR_line_MHz": 2.45}}}, "ground_state": {"method": "r²SCAN", "program": "dft", "energy_above_hull_meV_per_atom": 0, "magnetic_order": "none"}, "notes_on_the_results": {"notes": ["By Löwdin's projections, O3's p orbital along the axis of Vzz holds 1.36 electrons, and the two across it 1.77 each on average; O4's p orbital along the axis of Vzz holds 1.39 electrons, and the two across it 1.77 each on average; O7's p orbital along the axis of Vzz holds 1.39 electrons, and the two across it 1.78 each on average. These counts move charge from anions to cations, so they compare only between sites with like neighbours, and to about 0.03 electron. In our tests such counts followed large changes of a gradient, but not always those of about 10%.", "Where the asymmetry is near 1, Vzz's sign and axis say little."]}, "run_times": {"this_property": ["r²SCAN single point with electric field gradients (32 atoms, 90 k-points): 15 s on 16 vCPUs (AMD EPYC).", "r²SCAN single point (32 atoms, 90 k-points): 31 s on 16 vCPUs (AMD EPYC).", "Together these used 12 vCPU-minutes."]}}